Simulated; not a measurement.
{"formula": "MgZnBi", "space_group": "C2/m", "property": "electric field gradients and quadrupole couplings", "method": {"name": "r²SCAN+rVV10", "program": "dft", "known_error": "In our tests on 74 crystals, 83 quadrupole couplings of various elements lay typically 10% from the measured ones, and within 25% four times in five, though small ones can be far off."}, "notes": ["The gradients are for atoms at rest. Vzz is the tensor's principal value of largest size. A coupling is the size of eQVzz/h, for the isotope's tabulated quadrupole moment Q (Stone, IAEA, INDC(NDS)-0833, 2021, and for Bi arXiv:2503.19488). The gradients are calculated with harder PAW data than usual, which can change the gradients at elements other than Bi by about a tenth.", "Spin–orbit coupling is left out, which can move the gradients at and beside Bi. In our tests it moved some heavy elements' by next to nothing, and Bi's in Bi₂Se₃ by over half."], "caution": "Some of these results are doubtful; see the notes after them.", "values": {"sites": {"Mg": {"Vzz_1e21_V_per_m2": 1.07, "asymmetry": 0.01, "isotope": "25Mg", "quadrupole_coupling_size_MHz": 5.16, "highest_NQR_line_MHz": 1.55}, "Zn": {"Vzz_1e21_V_per_m2": 8.82, "asymmetry": 0.3, "isotope": "67Zn", "quadrupole_coupling_size_MHz": 26.0, "highest_NQR_line_MHz": 7.67}, "Bi": {"Vzz_1e21_V_per_m2": 20.4, "asymmetry": 0.33, "Vzz_axis": "at 56° to its shortest bond (to Zn)", "isotope": "209Bi", "quadrupole_coupling_size_MHz": 208, "highest_NQR_line_MHz": 34.4}}}, "structure": {"cell": {"a": 9.423, "b": 4.342, "c": 7.301, "beta": 86.26}, "sites": [["Mg", "4i", 0.138, 0, 0.3697], ["Zn", "4i", 0.5588, 0, 0.6402], ["Bi", "4i", 0.1645, 0, 0.818]], "relaxed_in": "r²SCAN+rVV10", "starting_structure": "a calculated one from the Alexandria database"}, "ground_state": {"method": "r²SCAN+rVV10", "program": "dft", "energy_above_hull_meV_per_atom": 131, "magnetic_order": "none"}, "notes_on_the_results": {"notes": ["By Löwdin's projections, Bi's p orbital along the axis of Vzz holds 1.34 electrons, and the two across it 1.44 each on average. These counts move charge from anions to cations, so they compare only between sites with like neighbours, and to about 0.03 electron. In our tests an imbalance of under 0.2 electron followed the gradient poorly.", "At Mg and Zn, a coarser mesh of k-points may change the gradient by up to a quarter, or by 0.04 × 10²¹ V/m² where it is small.", "The remaining notes are on the crystal's structure and ground state.", "The crystal's relaxation moved far from the starting structure."]}, "run_times": {"this_property": ["r²SCAN+rVV10 single point with electric field gradients, 2 runs (6 atoms, 800 eV cutoff): 19 s (1,350 k-points) and 89 s (2,916 k-points) on 16 vCPUs.", "r²SCAN+rVV10 single point (6 atoms, 648 k-points): 7 s on 16 vCPUs (AMD EPYC).", "Together these used 31 vCPU-minutes."]}}